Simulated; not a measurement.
{"formula": "Co3TeO8", "space_group": "P6_3mc", "property": "refractive index and optical absorption", "method": {"name": "r²SCAN+U by independent particles, moved to HSE06's gap, without excitons, local fields, phonons or spin–orbit coupling", "program": "dft", "known_error": "In our test on pyrite, in which so large a shift was set by d levels, this method put the edge of absorption over 1 eV too high."}, "notes": ["The onsets share the error of HSE06's gap. We have no test on such magnets, and in our tests on 44 magnetic insulators of 3d metals HSE06 missed the measured gap by 0.7 eV on average.", "Coordinates of k are in the reciprocal axes of the conventional cell.", "The remaining notes are on the crystal's structure and ground state.", "r²SCAN+U can choose the wrong magnetic order, or give one to a crystal that really has none."], "caution": "Some of these results are doubtful; see the notes after them.", "values": {"refractive_index_at_long_wavelengths": 2.62, "electronic_permittivity": 6.88, "refractive_index_at_589_nm": 2.53, "refractive_index_at_589_nm_by_polarisation": {"across c": 2.44, "along c": 2.75}, "birefringence_at_long_wavelengths": 0.35, "birefringence_at_589_nm": 0.304, "abbe_number": null, "onset_of_direct_absorption_at_1_per_μm_eV": 1.8, "onset_above_band_gap_eV": 0.22, "onset_of_direct_absorption_at_10_per_μm_eV": 1.8, "direct_absorption_at_589_nm_per_μm": 22, "efficiency_of_an_ideal_solar_cell_0.5_μm_thick_by_direct_absorption_percent": 22.6}, "structure": {"cell": {"a": 5.641, "c": 8.897}, "sites": [["Co", "6c", 0.1702, 0.8298, 0], ["Te", "2b", "1/3", "2/3", 0.2766], ["O", "2a", 0, 0, 0.0889], ["O", "2b", "1/3", "2/3", 0.896], ["O", "6c", 0.1628, 0.8372, 0.3804], ["O", "6c", 0.4833, 0.5167, 0.1238]], "relaxed_in": "r²SCAN+U (U = 2.3 eV on Co)", "starting_structure": "a calculated one from the Alexandria database"}, "ground_state": {"method": "r²SCAN+U", "program": "dft", "energy_above_hull_meV_per_atom": 88, "magnetic_order": "ferromagnetic", "kind_of_order_is_decided_in_this_method": false}, "notes_on_the_results": {"notes": ["The shift to HSE06's gap, of 1.09 eV, is probably set by d or f levels. It would then be false for the other transitions, and this spectrum far from the real one.", "Every transition is moved up by 1.09 eV, which makes the least direct gap 1.80 eV, as in HSE06. The band gap in HSE06 is 1.58 eV, and without phonons nothing is absorbed between the two.", "The transition across r²SCAN+U's least direct gap, at a point near k = (0.35, 0.3, 0), is weak: its Kane energy 2|p|²/m is 0.20 eV, as a mean over polarisations (0.29 across c and 0.00 along c). Several states lie at each end, and the Kane energy is summed over those at one end. The first transition at that point whose mean Kane energy is 1 eV or more lies 3.03 eV higher. But absorption is strong just above that gap, so the transition across the least direct gap doesn't describe the edge.", "Up to 9 eV, the mean ε₂, smoothed by 0.1 eV, has peaks of 8.2 at 1.9 eV, 7.0 at 5.3 eV and 6.8 at 7.0 eV.", "Light of 589 nm lies above the direct gap, so the index there is the real part of a complex one, which we haven't tested and which can change fast with the wavelength. The mean index doesn't rise from 656 nm to 486, where it is 3.48 and 1.79, so it has no Abbe number.", "Sunlight (AM1.5G) offers 26.0 mA/cm² above the band gap of 1.58 eV, of which a film 500 nm thick on a mirror, with no reflection at its front, absorbs 19.2 by direct transitions. With only the radiative loss of a perfect absorber with that gap, a film's efficiency would be 22.6%. That is as uncertain as the absorption near the edge.", "The shift exceeds the gap that it corrects, so the strength of the absorption near the edge is uncertain. Where that absorption is strong, the index is uncertain too, even at long wavelengths. In a magnet one shift for all transitions is crude, and those within an ion's own shell, which colour many such crystals, are missing. If p, d or f levels of Te form a band edge, spin–orbit coupling mixes them, which can brighten a weak or forbidden transition, though not one that parity forbids.", "If this gap lies between the filled and the empty d levels of Co, HSE06 may overstate it, since in pyrite it sets such levels over 1 eV farther apart than GW does (Zhang and Jiang, 2021, Front. Chem. 9, 747972). The onsets would then be too high, and the index too low.", "The remaining notes are on the crystal's structure and ground state.", "Learned potentials relaxed some other structures of this formula and put them higher, and DFT didn't calculate them, so one may still be lower.", "The magnetic order is undecided, since the lowest states are too close to rank with confidence.", "Where the moments lie on non-metals, the gap in r²SCAN+U can be far narrower than a hybrid functional's."]}, "run_times": {"this_property": ["HSE06 single point with band energies (24 atoms, 48 k-points, bands at 7 k-points, spin-polarised): 2.4 min on 16 vCPUs (AMD EPYC).", "r²SCAN+U single point with independent-particle optics (24 atoms, 294 k-points, 206 bands, k·p interpolation between the k-points, spin-polarised): 1.8 min on 16 vCPUs (AMD EPYC).", "r²SCAN+U single point with independent-particle optics (24 atoms, 294 k-points, 1 k-point for the optics, 60 empty bands, spin-polarised): 1.8 min on 16 vCPUs (AMD EPYC).", "Together these used 97 vCPU-minutes."]}}